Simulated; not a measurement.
{"formula": "SrCaCu2F8", "space_group": "I-4", "property": "electronic permittivity and Born charges", "method": {"name": "HSE06 perturbation theory, with the ions held, on the structure from r²SCAN, in its magnetic order", "program": "dft", "known_error": "In our tests of HSE06 on 15 magnetic insulators, beside four in which it gave no value or didn't finish, the electronic permittivity was typically 6% from the measured one, and no crystal's mean error was much over 10%, except in two compounds of Eu, whose values were 20 and 51% too high."}, "notes": ["The indices and the reflectance, at normal incidence, hold well below the gap and above the vibrations, and the polarisability is by Clausius and Mossotti's relation. A single permittivity is a mean over directions, and the single index and the reflectance follow from the mean electronic permittivity. The principal indices are listed lowest first, and the birefringence is their spread.", "Tensors have x along a and y in the plane of a and b, and a Born tensor is that of the atom at its site's listed position, with a row for each direction of the field. An element's sites are numbered in the structure's order.", "The structure's stability wasn't tested in HSE06.", "The remaining notes are on the crystal's structure and ground state.", "r²SCAN can choose the wrong magnetic order, or give one to a crystal that really has none."], "caution": "The crystal's structure or ground state is in some doubt; see the notes after the results.", "values": {"electronic_permittivity": 2.24, "refractive_index": 1.5, "principal_refractive_indices": [1.465, 1.514, 1.514], "birefringence": 0.049, "reflectance_below_the_gap": 0.04, "electronic_polarisability_Å3_per_formula_unit": 11.3, "electronic_permittivity_tensor": [[2.29, 0, 0], [0, 2.29, 0], [0, 0, 2.14]], "born_charges_e": [{"site": "Sr", "mean": 2.49, "tensor": [[2.52, -0.02, 0], [0.02, 2.52, 0], [0, 0, 2.43]]}, {"site": "Ca", "mean": 2.46, "tensor": [[2.47, -0.02, 0], [0.02, 2.47, 0], [0, 0, 2.44]]}, {"site": "Cu1", "mean": 2.05, "tensor": [[2.27, 0.02, 0], [-0.02, 2.27, 0], [0, 0, 1.62]]}, {"site": "Cu2", "mean": 2.02, "tensor": [[2.27, 0, 0], [0, 2.27, 0], [0, 0, 1.52]]}, {"site": "F1", "mean": -1.13, "tensor": [[-1.07, -0.31, -0.01], [-0.31, -1.33, 0.24], [0, 0.25, -1.01]]}, {"site": "F2", "mean": -1.12, "tensor": [[-1.07, -0.33, 0.01], [-0.33, -1.3, -0.22], [-0.01, -0.25, -1.0]]}]}, "structure": {"cell": {"a": 5.539, "c": 10.559}, "sites": [["Sr", "2a", 0, 0, 0], ["Ca", "2c", 0, 0.5, 0.25], ["Cu", "2b", 0, 0, 0.5], ["Cu", "2d", 0, 0.5, 0.75], ["F", "8g", 0.1286, 0.2946, 0.4405], ["F", "8g", 0.1558, 0.7864, 0.8034]], "relaxed_in": "r²SCAN", "starting_structure": "a calculated one from the Alexandria database"}, "ground_state": {"method": "r²SCAN", "program": "dft", "energy_above_hull_meV_per_atom": 80, "magnetic_order": "ferrimagnetic"}, "notes_on_the_results": {"notes": ["The remaining notes are on the crystal's structure and ground state.", "Its opposed Cu moments are equal, as in an antiferromagnet, and it counts as ferrimagnetic only because no symmetry relates their sites.", "Without a U, the gap in r²SCAN of a compound with moments on an open d shell can be several times too narrow."]}, "run_times": {"this_property": ["HSE06 single point (12 atoms, 32 k-points, spin-polarised): 16 s on 16 vCPUs (AMD EPYC).", "HSE06 DFPT permittivity and Born charges with their ground state (12 atoms, 32 k-points, further k-points of its own for the field's response, spin-polarised): 1.7 min on 16 vCPUs (AMD EPYC).", "Together these used 31 vCPU-minutes."]}}